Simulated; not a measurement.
{"material": "amorphous SiO₂/largely crystalline HfO₂ with an oxide layer of 75% Al and 25% Y", "family": "dipole layers between amorphous silica and largely crystalline hafnia", "design": {"dopant": "Al", "codopant": "Y", "share": 25}, "added_cations_1e14_per_cm2": {"Al": 5.44, "Y": 1.81}, "method": "Learned potentials made this structure. NEP89 quenched the two films, and PET-MAD relaxed them, and then, with every mass set to 25 u, melted the middle of the stack at 5000 K, held it at 3200 K for 4.5 ps, cooled it to 1400 K in 9 ps and then to 100 K, and relaxed it. r²SCAN at 500 eV (PAW, Γ point, dipole correction) then relaxed it for up to 12 steps, towards 0.12 eV/Å. Atoms tagged 0 stayed where the potentials put them, and those tagged 2 moved as one body. The undoped stacks' and crystalline oxides' values were calculated beforehand in the DFT code, with the same PAW files. A threshold shift is the vacuum step of a blank, which is the same stack with a layer of HfO₂, less this stack's.", "check_against_measurements": "This method missed its check: for six elements, differences between mean shifts were 0.32 V off, where 0.25 was allowed and predicting no change gives 0.44. That supports a large change's direction, and not its size. The other quantities are unchecked. Measured with Al alone, in other stacks: +40 mV for each 10¹⁴/cm² (Suarez-Segovia et al., IEEE Electron Device Letters), and +0.12 V for 0.56 nm of its oxide (Zheng et al., IEEE Transactions on Electron Devices, 2022). Measured with Y alone, in other stacks: −0.14 V for 0.1 nm of its oxide, and −0.22 V for 0.7 nm (Zheng et al., IEEE Transactions on Electron Devices, 2022).", "limits": "There is no silicon channel, gate metal or fixed charge, and the layer was put at the interface by hand. The potentials have no explicit long-range electrostatics. PET-MAD's energies favour large dipoles more than r²SCAN's do, so it probably exaggerates differences between layers. The slab's free faces can set its gap. The melt's height is fixed by an assumed volume for each oxide, which the added thickness mostly repeats.", "note": "This is one small glass. Its step scatters from glass to glass by 0.6 to 1.2 V, depending on the layer, so only the mean of many is a prediction. A state's shares are as the DFT code divides it among the atoms, and another division would give other shares.", "zero_of_the_shifts": "The blank only adds HfO₂ to HfO₂, which should shift nothing, yet its vacuum step lies 0.26 ± 0.05 V from that of the stack with no layer, for an unknown cause. So the zero of these shifts is unsure by about that much, and those from the blank were mostly more negative than the measured ones. This layer's mean shift is negative from the blank and positive from the stack with no layer, so the calculation doesn't show which way it moves a threshold.", "threshold_shift_of_all_cells_V": {"mean": -0.074, "standard_error": 0.081, "cells": 128, "mean_from_the_stack_with_no_layer": 0.19}, "r2SCAN": {"vacuum_step_hafnia_less_silica_eV": -2.364, "slab_gap_eV": 3.815, "highest_filled_state_shares": {"O": 0.95, "Si": 0.02, "Hf": 0.01, "Al": 0.01, "Y": 0.01}, "lowest_empty_state_shares": {"O": 0.4, "Si": 0.0, "Hf": 0.6, "Al": 0.0, "Y": 0.0}, "threshold_shift_V": 0.739, "largest_force_left_eV_per_angstrom": 0.099, "dopants": {"Al": {"effective_coordination_number": 4.21, "oxygen_bond_angstrom": 1.798, "share_of_its_oxygens_on_Si": 0.43, "share_of_its_oxygens_on_Hf": 0.48}, "Y": {"effective_coordination_number": 5.85, "oxygen_bond_angstrom": 2.317, "share_of_its_oxygens_on_Si": 0.23, "share_of_its_oxygens_on_Hf": 0.77}}, "Si_O_Si_bridges": 42, "oxygens_on_one_Si": 12, "O_O_bonds": 0}, "structure_from_the_learned_potentials": {"cell_angstrom": [10.5, 10.5, 29.0], "elements": "O Si O O O O O O O O O O O Si Si Si O O Si Si O O O O Si Si O Si Si O Si O Si O O O O Si O Si Si O O O Si O O O O O Si O O O O O O O Si O Si O Si O O Si Si Si Si O O O O Hf O O O Hf O O O Hf O O Hf O O Hf Hf O O Hf O O O O Hf O O O O Hf Hf O Hf O Hf Hf O Hf O O O Hf O O Hf O O Hf O O O Hf Hf O Hf O O O O Hf Hf O O Hf O O O O O Hf O O Al O Al O Y Al O O O O Al Al O O Y O O O Al O", "tags": "10011000111011110011001000001110011011000111110101101001111000011100110012112122211122112221111112212122222121121222112122112111221221122111222111111111111111111111", "positions_angstrom": [[8.72, 8.868, 13.799], [8.002, 7.991, 6.218], [7.133, 3.147, 7.589], [7.849, 6.591, 9.639], [0.579, 4.3, 9.841], [8.863, 3.274, 5.681], [6.727, 7.056, 5.831], [1.797, 2.548, 8.668], [1.227, 9.618, 10.714], [3.945, 2.932, 13.605], [1.313, 6.827, 10.479], [3.029, 1.208, 6.754], [0.074, 10.497, 12.879], [7.233, 8.912, 14.385], [0.486, 4.248, 14.993], [3.242, 4.368, 13.928], [7.755, 9.486, 5.556], [6.931, 1.698, 5.332], [4.46, 4.883, 11.39], [5.361, 9.838, 11.941], [6.109, 5.636, 7.964], [7.339, 0.576, 7.692], [7.885, 4.189, 11.818], [2.779, 5.827, 8.57], [5.842, 5.8, 6.377], [6.678, 1.872, 8.459], [9.803, 2.257, 8.137], [6.895, 0.259, 6.134], [4.934, 9.185, 9.656], [1.641, 4.15, 13.806], [0.516, 8.166, 10.962], [10.271, 7.116, 8.349], [10.006, 3.238, 6.818], [6.227, 9.086, 13.098], [5.288, 3.486, 11.36], [5.298, 10.439, 6.136], [5.436, 5.892, 10.609], [6.851, 3.007, 11.407], [10.113, 4.796, 7.264], [2.876, 5.554, 6.97], [8.895, 7.682, 9.007], [7.104, 2.205, 10.01], [6.523, 4.124, 14.6], [6.077, 10.12, 10.444], [10.331, 9.025, 13.649], [2.176, 1.349, 11.837], [8.03, 8.326, 7.802], [2.977, 4.698, 10.799], [1.516, 6.285, 6.385], [6.811, 7.611, 15.243], [0.865, 0.513, 11.517], [4.183, 9.732, 8.301], [6.999, 2.256, 12.936], [0.881, 2.665, 6.169], [4.234, 6.1, 6.246], [9.536, 8.43, 10.274], [4.104, 5.362, 12.938], [4.203, 8.916, 11.13], [1.834, 5.404, 9.886], [3.01, 3.944, 6.776], [10.464, 6.344, 6.925], [6.355, 4.455, 5.562], [4.367, 0.51, 7.339], [0.324, 7.932, 12.548], [0.025, 1.6, 10.564], [6.263, 6.457, 9.344], [2.219, 2.569, 7.088], [7.271, 3.165, 5.976], [0.365, 2.686, 9.406], [5.594, 7.875, 9.04], [9.401, 7.14, 5.919], [5.075, 1.674, 8.242], [7.391, 7.249, 20.013], [9.156, 10.098, 23.24], [9.136, 4.373, 17.929], [9.358, 1.878, 18.124], [5.656, 8.634, 21.847], [9.203, 5.907, 19.482], [2.156, 0.857, 21.66], [2.157, 3.382, 21.848], [7.407, 0.891, 23.616], [7.499, 3.155, 18.261], [5.645, 9.773, 17.669], [0.451, 4.696, 19.649], [7.405, 7.515, 22.136], [3.905, 6.142, 23.608], [3.991, 4.693, 19.843], [2.108, 0.537, 19.512], [2.157, 10.099, 23.241], [3.908, 8.95, 23.668], [9.154, 0.851, 21.657], [5.561, 0.507, 19.588], [3.841, 9.917, 19.598], [2.242, 1.984, 17.998], [2.388, 4.631, 17.887], [5.781, 7.141, 17.982], [1.678, 0.984, 16.144], [3.907, 0.892, 23.612], [2.157, 8.632, 21.849], [1.939, 7.2, 17.896], [5.657, 6.108, 21.655], [2.067, 5.993, 19.57], [3.906, 2.267, 22.141], [9.156, 3.377, 21.852], [5.656, 4.851, 23.237], [7.403, 3.701, 23.667], [3.905, 7.518, 22.138], [9.193, 0.499, 19.568], [7.405, 8.949, 23.663], [3.958, 3.294, 18.435], [0.502, 1.991, 19.988], [0.408, 3.698, 23.667], [7.41, 4.73, 19.712], [5.657, 10.1, 23.24], [9.158, 8.628, 21.849], [0.404, 6.14, 23.617], [7.36, 8.44, 18.334], [3.889, 1.985, 20.025], [9.16, 6.101, 21.656], [3.825, 8.384, 17.985], [2.151, 6.106, 21.658], [3.907, 3.701, 23.666], [8.744, 9.861, 17.726], [0.39, 3.279, 18.232], [0.406, 7.512, 22.142], [3.583, 4.842, 15.447], [5.711, 5.808, 19.552], [9.501, 4.081, 14.385], [0.407, 8.948, 23.668], [7.406, 6.142, 23.608], [5.468, 1.827, 18.059], [2.156, 4.85, 23.24], [7.405, 2.264, 22.142], [5.675, 4.406, 17.808], [3.85, 7.266, 19.786], [0.407, 2.263, 22.141], [5.656, 3.384, 21.846], [0.848, 5.61, 15.81], [0.789, 3.008, 16.1], [0.387, 7.144, 20.062], [5.659, 0.858, 21.659], [9.156, 4.849, 23.24], [0.404, 0.889, 23.612], [0.411, 9.965, 19.335], [3.282, 1.314, 13.118], [10.342, 0.42, 16.025], [8.678, 0.586, 16.414], [5.056, 1.495, 15.362], [5.639, 5.93, 15.851], [6.022, 0.735, 16.512], [7.323, 9.912, 19.776], [2.338, 9.894, 17.426], [7.475, 1.859, 16.606], [4.791, 0.651, 12.63], [7.988, 3.862, 13.559], [5.66, 2.545, 14.146], [7.408, 1.979, 19.921], [2.488, 0.686, 14.507], [0.247, 8.617, 17.2], [7.288, 10.207, 15.464], [3.805, 7.15, 16.362], [9.0, 7.262, 17.974], [2.447, 5.918, 16.506], [0.49, 8.662, 15.076]]}, "structure_after_r2SCAN": {"cell_angstrom": [10.5, 10.5, 29.0], "elements": "O Si O O O O O O O O O O O Si Si Si O O Si Si O O O O Si Si O Si Si O Si O Si O O O O Si O Si Si O O O Si O O O O O Si O O O O O O O Si O Si O Si O O Si Si Si Si O O O O Hf O O O Hf O O O Hf O O Hf O O Hf Hf O O Hf O O O O Hf O O O O Hf Hf O Hf O Hf Hf O Hf O O O Hf O O Hf O O Hf O O O Hf Hf O Hf O O O O Hf Hf O O Hf O O O O O Hf O O Al O Al O Y Al O O O O Al Al O O Y O O O Al O", "tags": "10011000111011110011001000001110011011000111110101101001111000011100110012112122211122112221111112212122222121121222112122112111221221122111222111111111111111111111", "positions_angstrom": [[8.86, 8.969, 13.903], [8.002, 7.991, 6.218], [7.133, 3.147, 7.589], [7.862, 6.593, 9.647], [0.55, 4.311, 9.817], [8.863, 3.274, 5.681], [6.727, 7.056, 5.831], [1.797, 2.548, 8.668], [1.246, 9.587, 10.571], [3.914, 3.058, 13.292], [1.292, 6.814, 10.466], [3.029, 1.208, 6.754], [0.16, 10.559, 12.723], [7.313, 9.088, 14.296], [0.431, 4.399, 14.652], [3.182, 4.468, 13.668], [7.755, 9.486, 5.556], [6.931, 1.698, 5.332], [4.451, 4.954, 11.263], [5.449, 9.834, 11.86], [6.109, 5.636, 7.964], [7.339, 0.576, 7.692], [7.83, 4.312, 11.602], [2.779, 5.827, 8.57], [5.842, 5.8, 6.377], [6.678, 1.872, 8.459], [9.803, 2.257, 8.137], [6.895, 0.259, 6.134], [4.985, 9.191, 9.607], [1.589, 4.285, 13.47], [0.511, 8.168, 10.905], [10.271, 7.116, 8.349], [10.006, 3.238, 6.818], [6.36, 9.033, 12.967], [5.271, 3.557, 11.152], [5.298, 10.439, 6.136], [5.406, 6.004, 10.548], [6.825, 3.091, 11.276], [10.113, 4.796, 7.264], [2.876, 5.554, 6.97], [8.895, 7.682, 9.007], [7.134, 2.174, 9.99], [6.454, 4.404, 14.345], [6.14, 10.128, 10.369], [10.453, 9.146, 13.559], [2.323, 1.276, 11.525], [8.03, 8.326, 7.802], [2.947, 4.69, 10.766], [1.516, 6.285, 6.385], [6.894, 7.939, 15.386], [0.943, 0.507, 11.343], [4.183, 9.732, 8.301], [6.95, 2.435, 12.844], [0.881, 2.665, 6.169], [4.234, 6.1, 6.246], [9.515, 8.448, 10.272], [4.126, 5.499, 12.799], [4.278, 8.912, 11.09], [1.806, 5.403, 9.857], [3.01, 3.944, 6.776], [10.464, 6.344, 6.925], [6.355, 4.455, 5.562], [4.367, 0.51, 7.339], [0.333, 7.979, 12.498], [0.031, 1.618, 10.53], [6.289, 6.499, 9.299], [2.219, 2.569, 7.088], [7.271, 3.165, 5.976], [0.358, 2.704, 9.377], [5.659, 7.919, 8.947], [9.401, 7.14, 5.919], [5.075, 1.674, 8.242], [7.286, 7.363, 19.542], [9.055, 10.187, 22.806], [9.05, 4.498, 17.547], [9.256, 1.974, 17.659], [5.555, 8.724, 21.413], [9.09, 6.032, 19.058], [2.055, 0.946, 21.226], [2.056, 3.472, 21.415], [7.306, 0.98, 23.182], [7.392, 3.313, 17.885], [5.525, 9.962, 17.241], [0.343, 4.815, 19.259], [7.304, 7.605, 21.703], [3.803, 6.231, 23.174], [3.901, 4.78, 19.42], [2.036, 0.662, 19.076], [2.056, 10.189, 22.808], [3.806, 9.039, 23.234], [9.053, 0.941, 21.224], [5.475, 0.59, 19.178], [3.76, 10.008, 19.219], [2.152, 2.118, 17.572], [2.264, 4.772, 17.509], [5.588, 7.298, 17.61], [1.57, 1.067, 15.75], [3.805, 0.981, 23.178], [2.055, 8.722, 21.416], [1.885, 7.339, 17.517], [5.556, 6.198, 21.221], [1.963, 6.093, 19.162], [3.805, 2.356, 21.707], [9.055, 3.467, 21.418], [5.555, 4.94, 22.803], [7.302, 3.791, 23.233], [3.804, 7.607, 21.705], [9.062, 0.598, 19.138], [7.304, 9.039, 23.23], [3.866, 3.421, 17.986], [0.397, 2.11, 19.552], [0.306, 3.788, 23.233], [7.296, 4.845, 19.317], [5.556, 10.19, 22.806], [9.057, 8.718, 21.415], [0.302, 6.229, 23.183], [7.253, 8.538, 17.772], [3.763, 2.088, 19.584], [9.058, 6.19, 21.222], [3.716, 8.516, 17.604], [2.049, 6.195, 21.224], [3.806, 3.79, 23.233], [8.641, 10.018, 17.283], [0.306, 3.405, 17.838], [0.305, 7.602, 21.708], [3.489, 4.904, 15.206], [5.599, 5.936, 19.138], [9.443, 4.251, 14.084], [0.306, 9.038, 23.234], [7.304, 6.232, 23.174], [5.462, 2.003, 17.747], [2.055, 4.939, 22.806], [7.304, 2.354, 21.708], [5.58, 4.585, 17.387], [3.739, 7.365, 19.413], [0.306, 2.353, 21.707], [5.555, 3.473, 21.412], [0.765, 5.772, 15.445], [0.721, 3.148, 15.728], [0.282, 7.272, 19.617], [5.558, 0.947, 21.226], [9.055, 4.938, 22.807], [0.303, 0.978, 23.178], [0.302, 10.097, 18.927], [3.374, 1.384, 12.845], [10.216, 0.605, 15.548], [8.624, 0.89, 16.086], [4.868, 1.84, 15.214], [5.52, 6.144, 15.506], [5.943, 0.952, 16.166], [7.217, 9.997, 19.305], [2.251, 10.055, 17.115], [7.371, 2.149, 16.158], [4.902, 0.642, 12.576], [7.919, 4.048, 13.337], [5.605, 2.81, 14.004], [7.374, 2.084, 19.521], [2.514, 0.795, 14.198], [0.16, 8.759, 16.945], [7.198, 10.517, 15.115], [3.693, 7.326, 15.912], [8.918, 7.38, 17.549], [2.352, 6.091, 16.125], [0.782, 8.893, 14.912]]}, "run_times": ["melt and quench of 2 cells with the learned potential PET-MAD, 64 runs (164 atoms): 2,008 to 5,995 s each on 4 vCPUs (AMD EPYC, Intel Xeon).", "r²SCAN relaxation, 128 runs (164 atoms): 88 to 833 s each on 16 vCPUs (AMD EPYC, Intel Xeon).", "HSE06 single point, 4 runs (164 atoms): 411 to 614 s each on 16 vCPUs (AMD EPYC)."]}